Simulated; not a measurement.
{"material": "amorphous SiO₂/largely crystalline HfO₂ with an oxide layer of 75% Ge and 25% Pa", "family": "dipole layers between amorphous silica and largely crystalline hafnia", "design": {"dopant": "Pa", "codopant": "Ge", "share": 75}, "added_cations_1e14_per_cm2": {"Ge": 5.44, "Pa": 1.81}, "method": "Learned potentials made this structure. NEP89 quenched the two films, and PET-MAD relaxed them, and then, with every mass set to 25 u, melted the middle of the stack at 5000 K, held it at 3200 K for 4.5 ps, cooled it to 1400 K in 9 ps and then to 100 K, and relaxed it. r²SCAN at 500 eV (PAW, Γ point, dipole correction) then relaxed it for up to 12 steps, towards 0.12 eV/Å. Atoms tagged 0 stayed where the potentials put them, and those tagged 2 moved as one body. The undoped stacks' and crystalline oxides' values were calculated beforehand in the DFT code, with the same PAW files. A threshold shift is the vacuum step of a blank, which is the same stack with a layer of HfO₂, less this stack's.", "check_against_measurements": "This method missed its check: for six elements, differences between mean shifts were 0.32 V off, where 0.25 was allowed and predicting no change gives 0.44. That supports a large change's direction, and not its size. The other quantities are unchecked. No measured shift was compared for Ge. No measured shift was compared for Pa.", "limits": "There is no silicon channel, gate metal or fixed charge, and the layer was put at the interface by hand. The potentials have no explicit long-range electrostatics. PET-MAD's energies favour large dipoles more than r²SCAN's do, so it probably exaggerates differences between layers. The slab's free faces can set its gap. The melt's height is fixed by an assumed volume for each oxide, which the added thickness mostly repeats.", "note": "This is one small glass. Its step scatters from glass to glass by 0.6 to 1.2 V, depending on the layer, so only the mean of many is a prediction. A state's shares are as the DFT code divides it among the atoms, and another division would give other shares.", "zero_of_the_shifts": "The blank only adds HfO₂ to HfO₂, which should shift nothing, yet its vacuum step lies 0.26 ± 0.05 V from that of the stack with no layer, for an unknown cause. So the zero of these shifts is unsure by about that much, and those from the blank were mostly more negative than the measured ones. This layer's mean shift is negative from the blank and positive from the stack with no layer, so the calculation doesn't show which way it moves a threshold.", "threshold_shift_of_all_cells_V": {"mean": -0.126, "standard_error": 0.066, "cells": 125, "mean_from_the_stack_with_no_layer": 0.135}, "r2SCAN": {"vacuum_step_hafnia_less_silica_eV": -1.875, "slab_gap_eV": 2.863, "highest_filled_state_shares": {"Si": 0.0, "O": 0.95, "Hf": 0.02, "Ge": 0.02, "Pa": 0.01}, "lowest_empty_state_shares": {"Si": 0.0, "O": 0.1, "Hf": 0.01, "Ge": 0.0, "Pa": 0.89}, "threshold_shift_V": 0.08, "largest_force_left_eV_per_angstrom": 0.114, "dopants": {"Ge": {"effective_coordination_number": 4.14, "oxygen_bond_angstrom": 1.774, "share_of_its_oxygens_on_Si": 0.18, "share_of_its_oxygens_on_Hf": 0.64}, "Pa": {"effective_coordination_number": 5.56, "oxygen_bond_angstrom": 2.168, "share_of_its_oxygens_on_Si": 0.0, "share_of_its_oxygens_on_Hf": 0.75}}, "Si_O_Si_bridges": 46, "oxygens_on_one_Si": 4, "O_O_bonds": 0}, "structure_from_the_learned_potentials": {"cell_angstrom": [10.5, 10.5, 29.0], "elements": "Si O O Si O O Si O O O O O O O O O O O Si Si O Si O O O O Si Si O O Si O O Si Si O Si O Si Si O O O O Si Si O O O O O O O Si Si O O O Si Si Si O O Si O O O Si O O O Si O O O O Hf O O O O Hf O O O O Hf O O O O O O Hf O Hf O O Hf O O O O Hf Hf Hf Hf Hf O Hf Hf Hf Hf O Hf Hf Hf O Hf O O O O Hf O Hf O O O O O O O O O O Hf O O Hf O Hf O O O O Ge Ge Ge Ge O O O Pa O Ge O O O O O O Ge Pa O O O O O", "tags": "0010011010001101100100001001101110110010011110000110110111001001011101011112112111121122221212222122122211212111212211221112211122121222112221121111111111111111111111111", "positions_angstrom": [[9.808, 4.388, 5.9], [6.827, 3.411, 7.694], [9.421, 6.664, 12.043], [0.954, 9.727, 6.347], [6.502, 7.398, 5.351], [4.89, 6.735, 9.773], [2.978, 4.49, 9.058], [2.878, 5.903, 8.256], [10.366, 5.527, 9.831], [0.759, 0.532, 5.362], [5.803, 4.938, 5.903], [9.678, 7.114, 7.355], [5.348, 5.676, 12.101], [3.787, 1.39, 11.463], [9.866, 4.404, 7.515], [2.976, 8.307, 9.109], [6.414, 0.603, 12.002], [4.779, 7.23, 7.189], [6.358, 0.833, 6.335], [9.899, 1.574, 10.579], [8.28, 4.0, 5.506], [10.03, 7.358, 5.792], [0.396, 3.266, 5.407], [7.738, 0.859, 7.234], [6.389, 4.43, 10.029], [0.888, 8.255, 5.666], [6.811, 3.658, 6.097], [9.918, 6.903, 10.524], [2.393, 9.761, 11.165], [4.859, 0.7, 7.052], [10.477, 4.15, 8.999], [7.976, 5.916, 18.01], [4.707, 1.902, 15.109], [3.263, 0.778, 7.486], [5.82, 3.349, 8.966], [3.297, 4.812, 10.632], [3.914, 7.117, 8.532], [10.159, 9.804, 7.369], [5.385, 1.693, 11.351], [6.037, 6.415, 6.547], [4.265, 3.652, 8.513], [9.013, 1.386, 11.939], [5.805, 1.926, 9.776], [1.56, 3.744, 8.9], [4.152, 6.128, 11.106], [0.844, 1.93, 6.212], [7.196, 6.24, 7.705], [6.655, 10.052, 5.354], [10.175, 5.834, 5.226], [2.36, 5.502, 14.311], [10.089, 4.616, 13.581], [2.39, 1.992, 6.775], [0.691, 7.898, 10.511], [2.532, 0.77, 10.617], [7.415, 8.677, 5.749], [1.019, 1.383, 10.816], [9.713, 3.05, 9.919], [3.035, 0.883, 9.079], [9.21, 0.554, 7.881], [8.287, 7.394, 8.124], [7.816, 0.718, 12.858], [6.299, 2.237, 5.491], [8.869, 8.301, 5.104], [2.263, 8.278, 10.592], [10.222, 1.77, 7.412], [7.829, 4.57, 12.211], [8.644, 7.519, 9.685], [6.334, 4.448, 11.649], [7.6, 8.695, 7.391], [9.232, 0.53, 9.499], [2.43, 9.941, 7.015], [8.845, 5.516, 13.043], [4.912, 7.155, 14.427], [8.137, 8.654, 18.348], [4.248, 5.914, 18.144], [6.229, 9.121, 23.884], [7.894, 7.054, 19.737], [1.527, 2.584, 17.904], [2.731, 9.124, 23.886], [0.183, 7.811, 17.861], [9.771, 0.392, 20.353], [3.674, 6.144, 15.716], [7.769, 3.481, 18.58], [4.476, 6.718, 21.882], [9.801, 8.274, 20.123], [4.59, 3.27, 18.244], [4.474, 2.72, 23.458], [9.727, 6.682, 23.843], [0.978, 9.443, 22.073], [2.728, 3.869, 23.896], [9.923, 2.85, 19.723], [6.225, 1.428, 23.829], [2.344, 7.546, 16.281], [2.728, 0.058, 22.353], [0.97, 1.472, 21.873], [6.23, 0.059, 22.356], [4.474, 1.468, 21.873], [0.185, 5.52, 16.055], [9.729, 0.062, 22.359], [9.729, 9.126, 23.891], [6.19, 5.684, 19.983], [4.479, 9.441, 22.067], [7.978, 1.472, 21.877], [4.479, 7.974, 23.463], [2.848, 9.791, 18.179], [7.95, 1.908, 19.845], [0.975, 2.72, 23.463], [6.196, 4.648, 17.88], [6.222, 3.869, 23.886], [0.922, 6.995, 19.741], [6.442, 9.801, 18.225], [1.073, 1.626, 19.794], [7.98, 7.975, 23.464], [6.227, 8.213, 19.9], [6.226, 5.309, 22.362], [2.726, 5.31, 22.369], [2.852, 4.414, 18.678], [8.39, 0.564, 18.37], [0.978, 7.976, 23.468], [9.726, 1.43, 23.834], [2.785, 5.717, 20.283], [4.112, 0.884, 18.014], [1.092, 5.387, 18.452], [9.728, 5.312, 22.369], [7.981, 6.72, 21.881], [3.442, 2.234, 16.511], [2.721, 0.276, 20.075], [6.199, 0.373, 19.944], [7.978, 4.194, 22.076], [7.982, 9.443, 22.071], [2.74, 2.915, 20.102], [2.728, 6.681, 23.839], [6.598, 3.391, 16.322], [2.724, 1.427, 23.824], [0.977, 4.196, 22.081], [6.231, 6.679, 23.834], [4.498, 7.177, 19.696], [1.35, 2.866, 15.049], [4.473, 4.192, 22.071], [7.976, 2.723, 23.463], [9.725, 3.871, 23.895], [4.579, 1.876, 19.825], [6.199, 2.824, 20.337], [0.974, 6.723, 21.885], [7.543, 1.62, 14.195], [2.563, 8.165, 19.479], [0.95, 4.566, 14.706], [6.537, 6.908, 15.007], [6.429, 1.838, 15.561], [0.592, 7.268, 16.261], [5.862, 5.908, 16.298], [9.631, 5.668, 20.151], [0.629, 10.479, 18.347], [9.619, 4.444, 18.189], [9.46, 10.412, 15.717], [8.794, 9.05, 14.854], [5.664, 3.075, 12.158], [4.604, 8.779, 18.072], [9.52, 2.976, 16.606], [10.191, 7.969, 14.912], [7.34, 8.372, 15.598], [3.136, 4.295, 16.525], [9.54, 9.685, 18.968], [0.264, 1.39, 16.36], [6.461, 0.428, 16.597], [7.915, 6.202, 14.184], [2.249, 0.446, 16.351], [3.079, 7.253, 11.573], [8.326, 9.714, 13.296]]}, "structure_after_r2SCAN": {"cell_angstrom": [10.5, 10.5, 29.0], "elements": "Si O O Si O O Si O O O O O O O O O O O Si Si O Si O O O O Si Si O O Si O O Si Si O Si O Si Si O O O O Si Si O O O O O O O Si Si O O O Si Si Si O O Si O O O Si O O O Si O O O O Hf O O O O Hf O O O O Hf O O O O O O Hf O Hf O O Hf O O O O Hf Hf Hf Hf Hf O Hf Hf Hf Hf O Hf Hf Hf O Hf O O O O Hf O Hf O O O O O O O O O O Hf O O Hf O Hf O O O O Ge Ge Ge Ge O O O Pa O Ge O O O O O O Ge Pa O O O O O", "tags": "0010011010001101100100001001101110110010011110000110110111001001011101011112112111121122221212222122122211212111212211221112211122121222112221121111111111111111111111111", "positions_angstrom": [[9.808, 4.388, 5.9], [6.827, 3.411, 7.694], [9.456, 6.771, 12.002], [0.954, 9.727, 6.347], [6.502, 7.398, 5.351], [4.889, 6.735, 9.767], [2.986, 4.498, 9.064], [2.878, 5.903, 8.256], [10.403, 5.575, 9.817], [0.759, 0.532, 5.362], [5.803, 4.938, 5.903], [9.678, 7.114, 7.355], [5.351, 5.716, 12.103], [3.769, 1.477, 11.459], [9.866, 4.404, 7.515], [2.998, 8.331, 9.087], [6.399, 0.681, 11.977], [4.779, 7.23, 7.189], [6.358, 0.833, 6.335], [9.911, 1.63, 10.541], [8.28, 4.0, 5.506], [10.03, 7.358, 5.792], [0.396, 3.266, 5.407], [7.738, 0.859, 7.234], [6.395, 4.47, 10.013], [0.888, 8.255, 5.666], [6.811, 3.658, 6.097], [9.95, 6.965, 10.483], [2.424, 9.808, 11.152], [4.859, 0.7, 7.052], [10.495, 4.195, 8.99], [7.991, 6.421, 17.758], [4.732, 2.35, 14.894], [3.263, 0.778, 7.486], [5.825, 3.377, 8.962], [3.301, 4.837, 10.637], [3.914, 7.117, 8.532], [10.159, 9.804, 7.369], [5.368, 1.766, 11.339], [6.037, 6.415, 6.547], [4.265, 3.652, 8.513], [9.026, 1.519, 11.899], [5.801, 1.963, 9.771], [1.568, 3.756, 8.904], [4.15, 6.158, 11.109], [0.844, 1.93, 6.212], [7.196, 6.24, 7.705], [6.655, 10.052, 5.354], [10.175, 5.834, 5.226], [2.485, 5.877, 13.948], [10.21, 4.732, 13.448], [2.39, 1.992, 6.775], [0.713, 7.969, 10.45], [2.537, 0.819, 10.607], [7.415, 8.677, 5.749], [1.024, 1.422, 10.799], [9.718, 3.099, 9.89], [3.05, 0.9, 9.077], [9.21, 0.554, 7.881], [8.287, 7.394, 8.124], [7.804, 0.89, 12.792], [6.299, 2.237, 5.491], [8.869, 8.301, 5.104], [2.283, 8.331, 10.562], [10.222, 1.77, 7.412], [7.856, 4.666, 12.185], [8.65, 7.547, 9.674], [6.359, 4.512, 11.632], [7.6, 8.695, 7.391], [9.244, 0.556, 9.499], [2.43, 9.941, 7.015], [8.911, 5.604, 12.98], [5.133, 7.542, 14.204], [8.174, 9.23, 18.109], [4.373, 6.388, 17.974], [6.266, 9.789, 23.616], [7.937, 7.59, 19.456], [1.579, 3.056, 17.648], [2.767, 9.792, 23.618], [0.218, 8.201, 17.554], [9.768, 1.035, 20.077], [3.77, 6.573, 15.36], [7.988, 4.059, 18.304], [4.512, 7.386, 21.613], [9.871, 8.901, 19.853], [4.464, 3.752, 17.89], [4.51, 3.388, 23.19], [9.764, 7.35, 23.574], [1.014, 10.111, 21.804], [2.764, 4.537, 23.627], [10.006, 3.48, 19.449], [6.262, 2.096, 23.56], [2.473, 7.973, 15.982], [2.764, 0.726, 22.084], [1.006, 2.141, 21.605], [6.266, 0.727, 22.088], [4.51, 2.136, 21.604], [0.352, 5.924, 15.778], [9.765, 0.73, 22.09], [9.766, 9.794, 23.622], [6.27, 6.273, 19.837], [4.515, 10.109, 21.798], [8.014, 2.14, 21.608], [4.516, 8.642, 23.194], [2.887, 10.334, 17.932], [8.014, 2.509, 19.563], [1.012, 3.388, 23.194], [6.236, 4.933, 17.768], [6.259, 4.537, 23.617], [0.942, 7.58, 19.477], [6.422, 10.32, 18.078], [1.096, 2.234, 19.515], [8.017, 8.643, 23.195], [6.264, 8.777, 19.62], [6.262, 5.977, 22.093], [2.763, 5.978, 22.1], [2.895, 5.002, 18.425], [8.324, 1.15, 18.134], [1.015, 8.645, 23.199], [9.762, 2.098, 23.565], [2.816, 6.331, 20.024], [4.206, 1.364, 17.746], [1.133, 5.921, 18.227], [9.764, 5.98, 22.101], [8.017, 7.389, 21.612], [3.414, 2.776, 16.228], [2.759, 0.885, 19.804], [6.218, 0.996, 19.782], [8.015, 4.863, 21.807], [8.018, 10.111, 21.802], [2.764, 3.514, 19.855], [2.764, 7.35, 23.571], [6.648, 3.511, 16.355], [2.76, 2.095, 23.555], [1.013, 4.864, 21.812], [6.267, 7.347, 23.565], [4.518, 7.737, 19.439], [1.603, 3.233, 14.878], [4.51, 4.86, 21.802], [8.012, 3.391, 23.194], [9.762, 4.54, 23.627], [4.54, 2.414, 19.51], [6.183, 3.51, 19.68], [1.01, 7.391, 21.617], [7.561, 1.893, 14.059], [2.567, 8.751, 19.233], [1.134, 4.915, 14.478], [6.685, 7.101, 14.877], [6.412, 2.091, 15.393], [0.738, 7.684, 15.983], [5.859, 6.035, 16.02], [9.671, 6.288, 19.866], [0.601, 11.014, 18.085], [9.71, 5.052, 17.861], [9.496, 10.722, 15.643], [8.857, 9.331, 14.798], [5.677, 3.144, 12.136], [4.596, 9.28, 17.87], [9.685, 3.429, 16.349], [10.333, 8.372, 14.65], [7.513, 8.503, 15.551], [3.082, 4.862, 16.263], [9.52, 10.291, 18.734], [0.299, 1.798, 16.076], [6.428, 0.585, 16.259], [8.065, 6.263, 14.194], [2.26, 0.914, 16.144], [3.09, 7.305, 11.544], [8.306, 9.906, 13.251]]}, "run_times": ["melt and quench of 2 cells with the learned potential PET-MAD, 64 runs (169 atoms): 3,075 to 6,263 s each on 4 vCPUs (AMD EPYC, Intel Xeon).", "r²SCAN relaxation, 128 runs (169 atoms): 196 to 2,552 s each on 16 vCPUs (AMD EPYC, Intel Xeon).", "HSE06 single point, 4 runs (169 atoms): 433 to 587 s each on 16 vCPUs (AMD EPYC)."]}